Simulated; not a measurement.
{"formula": "Mg4ZnTa3N8", "space_group": "R-3m", "property": "Bader charges", "method": {"name": "r²SCAN, with Bader's analysis of the density", "program": "our DFT code", "known_error": "In our tests on over 100 crystals, our DFT code's and VASP's mean charges of an element differed by 0.01 e in the median, and by about 0.3 e at most, in perchlorates, where our DFT code's match a calculation with all the electrons."}, "notes": ["A Bader charge is not an oxidation state: in a salt it's usually smaller, and in an alloy it also counts how the atoms share the space.", "Our own script averages the atoms' charges, and gives any maximum of the density on a bond between two like atoms of a non-metal or metalloid to those atoms.", "Electrons between the atoms, as in an electride, count as an atom's unless the density has a maximum there.", "The values leave out spin–orbit coupling."], "structure": {"cell": {"a": 6.154, "c": 15.188}, "sites": [["Mg", "3a", 0, 0, 0], ["Mg", "9e", 0.5, 0, 0], ["Zn", "3b", 0, 0, 0.5], ["Ta", "9d", 0.5, 0, 0.5], ["N", "6c", 0, 0, 0.2462], ["N", "18h", 0.1603, 0.8397, 0.0879]], "relaxed_in": "r²SCAN", "starting_structure": "a calculated one from the Alexandria database"}, "values": {"mean_charges_e": {"Mg": 1.73, "Zn": 1.19, "Ta": 2.49, "N": -1.95}, "mean_basin_volumes_Å3": {"Mg": 4.7, "Zn": 8.7, "Ta": 9.8, "N": 13.7}}, "ground_state": {"method": "r²SCAN", "program": "our DFT code", "energy_above_hull_meV_per_atom": 76, "magnetic_order": "none"}, "notes_on_the_results": {"notes": ["The remaining notes are on the crystal's structure and ground state.", "The ground state's Fermi level lies about 0.7 eV above a gap of about 0.7 eV, with 1 electron between them for every 16 atoms."]}, "run_times": {"this_property": ["Our DFT code, r²SCAN single point with Bader charges (16 atoms, 11×11×11 k-mesh): 23 s on 16 vCPUs (AMD EPYC)."]}}